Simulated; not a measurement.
{"formula": "AgCu3O2", "space_group": "R-3m", "property": "point defect", "of": {"defect": "interstitial H"}, "method": {"name": "DD-RSH-CAM supercell at one k-point, with the atoms held where r²SCAN left them after a search in PBEsol, and corrected for its size", "program": "VASP 6.6.1, with our DFT code for the band gap and the permittivities, and pydefect 0.10.1 for the correction"}, "notes": ["Charges from +1 to −1 were calculated, in a supercell of 54 atoms whose images lie 9.8 Å apart. There, at one mean-value k-point, away from Γ, VASP relaxed eleven defect structures with PBEsol, and then, with r²SCAN, the best at each charge that the defect held. A relaxation stops, often at its first step in the second functional, once it is predicted to gain under 4 meV more in the first or 8 meV in the second, and that gain is counted. One that runs out of steps may have up to 50 meV left. The size correction (after Kumagai and Oba) uses a static permittivity of 7.6 to 10.5 by axis.", "Only its likeliest places were calculated, so a lower one may have been missed. Only the nearest neighbours are listed, so longer bonds may be left out.", "The remaining notes are on the crystal's structure and ground state.", "r²SCAN binds monovalent Cu in oxides too weakly against divalent Cu and the metal, by about 0.1 eV for each Cu atom in our test against measurement. So it makes Cu₂O unstable against CuO and Cu, though the real one is stable.", "r²SCAN puts Cu's and Ag's filled d levels too high, so such a compound's gap is typically 0.8 to 1.5 eV too narrow, and can close."], "caution": "Some of these results are doubtful; see the notes after them.", "values": {"host_band_gap_eV": 2.33, "stable_charges": null, "transition_levels": [{"charges": "+1/0", "above_valence_band_eV": null, "below_conduction_band_eV": null}]}, "structure": {"cell": {"a": 5.671, "c": 9.123}, "sites": [["Ag", "3a", 0, 0, 0], ["Cu", "9e", 0.5, 0, 0], ["O", "6c", 0, 0, 0.2457]], "relaxed_in": "r²SCAN", "starting_structure": "a calculated one from the Open Quantum Materials Database"}, "ground_state": {"method": "r²SCAN", "program": "our DFT code", "energy_above_hull_meV_per_atom": 77, "magnetic_order": "none"}, "notes_on_the_results": {"notes": ["VASP then ran DD-RSH-CAM on three of the defect's structures and on the perfect cell, with the atoms held. Those are the states that were stable in r²SCAN or might become so, and the hybrid hasn't tested any other charge. The valence-band top is the perfect cell's highest level, moved by r²SCAN's step from its k-point to the true top, and the gap of 2.3 eV is DD-RSH-CAM's by our DFT code. DD-RSH-CAM's share of exact exchange falls from 100% at short range to 13% at long range, which is the inverse of the crystal's electronic permittivity, and is half way between at 0.4 Å. In our tests DD-RSH-CAM gives Cu₂O its measured gap, but makes those of CuCl, CuBr and CuI 0.5 to 0.8 eV too wide.", "As the Fermi level rises through the gap, the defect's charge seems to go from +1 to 0. (+1/0) isn't settled, and came out 1.29 eV above the valence-band top and 1.04 eV below the conduction-band bottom. No negative state was found to be stable in the gap.", "Counting from the valence-band top, the study from r²SCAN's energies, in HSE06's gap of 1.9 eV, has (+1/0) at 1.39 eV; (0/−1) at 1.61 eV. That puts (+1/0) 0.56 eV and (0/−1) 0.34 eV below HSE06's conduction-band bottom.", "At a charge of +1, it has 1 O at 1.00 Å. At a charge of 0, with one unpaired electron, it has 1 O at 1.02 Å.", "At a charge of 0 the host's own atoms have taken moments in the hybrid, which the runs without spin lack. That can make it far too stable, so these levels and energies can't be trusted.", "The remaining notes are on the crystal's structure and ground state.", "The crystal's relaxation moved far from the starting structure."], "on_the_method": {"known_error": "This sort of defect wasn't checked systematically, but donors' levels deeper than 0.1 eV were 0.4 eV from measured ones on average, and anion vacancies' 0.2 eV."}}, "run_times": {"this_property": ["Our DFT code, r²SCAN DFPT permittivity and Born charges with their ground state (6 atoms, 7×7×7 k-mesh, further k-points of its own for the field's response): 13 s on 16 vCPUs (AMD EPYC).", "Our DFT code, RPA@r²SCAN dielectric matrix at one q-point with its ground state (6 atoms, 9 k-points, 760 empty bands, 150 eV screening cutoff): 21 s on 4 vCPUs (Intel Xeon).", "Our DFT code, DD-RSH-CAM single point (6 atoms, 175 k-points): 40 s on 16 vCPUs (Intel Xeon).", "Our DFT code, DD-RSH-CAM's screened stand-in single point with band energies (6 atoms, 175 k-points, bands at 4 k-points): 37 s on 16 vCPUs (AMD EPYC).", "Our DFT code, r²SCAN single point (6 atoms, 5×5×5 k-mesh): 5 s on 4 vCPUs (Intel Xeon).", "Our DFT code, HSE06 single point with band energies (6 atoms, 175 k-points, bands at 4 k-points): 43 s on 16 vCPUs (AMD EPYC).", "Our DFT code, r²SCAN single point with band energies (6 atoms, 200 k-points, bands at 4 k-points): 5 s on 4 vCPUs (Intel Xeon).", "Our DFT code, r²SCAN DFPT Γ-point phonons, permittivity and Born charges with their ground state (6 atoms, 7×7×7 k-mesh, further k-points of its own for the field's response): 22 s on 16 vCPUs (AMD EPYC).", "pydefect, finite-size charge corrections, 13 runs: 2 to 3 s each on 4 vCPUs, summing to 27 s.", "Its runs, timed or not, include those on the perfect crystal, and the semilocal search for the defect's structures."]}}